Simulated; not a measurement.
{"formula": "Rb4CuAuAs2", "space_group": "C2/m", "property": "Bader charges", "method": {"name": "r²SCAN+rVV10, with Bader's analysis of the density", "program": "our DFT code", "known_error": "In our tests on over 100 crystals, our DFT code's and VASP's mean charges of an element differed by 0.01 e in the median, and by about 0.3 e at most, in perchlorates, where our DFT code's match a calculation with all the electrons."}, "notes": ["A Bader charge is not an oxidation state: in a salt it's usually smaller, and in an alloy it also counts how the atoms share the space.", "Our own script averages the atoms' charges, and gives any maximum of the density on a bond between two like atoms of a non-metal or metalloid to those atoms.", "The values leave out spin–orbit coupling.", "The remaining notes are on the crystal's structure and ground state.", "The gap in r²SCAN+rVV10 is typically 20 to 30% too narrow, by our tests."], "structure": {"cell": {"a": 7.738, "b": 10.397, "c": 6.127, "beta": 91.32}, "sites": [["Rb", "8j", 0.1484, 0.3304, 0.2534], ["Cu", "2a", 0, 0, 0], ["Au", "2c", 0, 0, 0.5], ["As", "4i", 0.2408, 0, 0.2342]], "relaxed_in": "r²SCAN+rVV10", "starting_structure": "a calculated one from the Open Quantum Materials Database"}, "values": {"mean_charges_e": {"Rb": 0.73, "Cu": -0.08, "Au": -0.61, "As": -1.11}, "mean_basin_volumes_Å3": {"Rb": 28.7, "Cu": 23.6, "Au": 33.3, "As": 37.5}}, "ground_state": {"method": "r²SCAN+rVV10", "program": "our DFT code", "energy_above_hull_meV_per_atom": 0, "magnetic_order": "none"}, "run_times": {"this_property": ["Our DFT code, r²SCAN+rVV10 single point with Bader charges (8 atoms, 150 k-points): 47 s on 4 vCPUs (Intel Xeon)."]}}